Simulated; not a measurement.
{"formula": "Zr4Ir2N", "space_group": "Fd-3m", "property": "surface energy and work function", "of": {"face": "(1 0 0)", "termination": "half a plane of Zr, with Zr at 0.82 Å beneath it as cut"}, "method": {"name": "r²SCAN on a slab", "program": "dft", "known_error": "In our r²SCAN tests, work functions were 0.2 eV too low on average and up to 0.7 (37 faces of 16 crystals), and five elements' mean surface energies within 21% of measurement; compounds' are untested."}, "notes": ["The surface stress is rough: in our test on one face of a metal, it went from 0.8 to 1.9 N/m with the mesh and the thickness.", "The cut leaves half of one plane on each side, and a face that ends in a whole plane can have very different values.", "The cut breaks 31.1 Zr–Zr (3.23 to 3.32 Å), 20.7 Zr–Ir (2.75 to 3.22 Å), 5.2 Ir–Ir (3.19 Å) and 5.2 Zr–N (2.31 Å) bonds per nm², for the two new faces together.", "The slab is bare and stoichiometric. A learned potential (PET-OMat) chose its cut and starting positions, from which r²SCAN relaxed it. A reconstruction may have been missed, and no other thickness was tried.", "The values leave out spin–orbit coupling."], "values": {"surface_energy_J_per_m2": 2.17, "work_function_eV": 3.18, "tensile_surface_stress_averaged_over_directions_N_per_m": 2.4, "outer_atoms_move_out_from_slab_middle_A": {"Zr": -0.36}}, "structure": {"origin_choice": 2, "cell": {"a": 12.423}, "sites": [["Zr", "16c", 0, 0, 0], ["Zr", "48f", 0.4414, 0.125, 0.125], ["Ir", "32e", 0.2159, 0.2159, 0.2159], ["N", "16d", 0.5, 0.5, 0.5]], "relaxed_in": "r²SCAN", "starting_structure": "a calculated one from the Materials Project", "slab": {"atoms": 56, "thickness_A": 12.4, "surface_cell": {"a": 8.78, "b": 8.78, "gamma": 90.0}}}, "ground_state": {"method": "r²SCAN", "program": "dft", "energy_above_hull_meV_per_atom": 0, "magnetic_order": "none"}, "notes_on_the_results": {"notes": ["Another cut of this face gives 2.16 J/m², as the mean of its two sides."]}, "run_times": {"this_property": ["The learned potential PET-OMat, first guess at the structure, which DFT may not use (28 atoms): 14 s on 4 vCPUs (AMD EPYC).", "The learned potential PET-OMat, screening and relaxations of candidate slabs, 4 runs: from 80 s (at most 112 atoms, 1 face) to 2.8 min (at most 112 atoms, 6 faces) on 16 vCPUs, summing to 9.2 min.", "r²SCAN relaxation in a fixed cell, 2 runs (cell with vacuum, 7 steps): 73 s (56 atoms, 25 k-points) and 3.0 min (84 atoms, 15 k-points) on 16 vCPUs (AMD EPYC).", "r²SCAN relaxation in a fixed cell (56 atoms, 25 k-points, cell with vacuum, 8 steps): 9 s on one H100 GPU.", "r²SCAN single point, 4 runs: from 3.1 min (28 atoms, 539 k-points) to 5.0 min (28 atoms, 525 k-points) on 4 vCPUs, summing to 15 min.", "r²SCAN single point, 2 runs (cell with vacuum): 2.7 min (84 atoms, 35 k-points) and 2.8 min (56 atoms, 49 k-points) on 16 vCPUs (AMD EPYC).", "r²SCAN relaxation in a fixed cell (56 atoms, 25 k-points, cell with vacuum, 7 steps): 2.1 min on 16 vCPUs (AMD EPYC).", "r²SCAN relaxation in a fixed cell (56 atoms, 25 k-points, cell with vacuum, 9 steps): 7 s on one H100 GPU.", "r²SCAN single point, 2 runs (56 atoms, 49 k-points, cell with vacuum): 66 to 91 s each on 16 vCPUs (AMD EPYC).", "Together these used 7.3 vCPU-hours and 17 s of an H100.", "These runs were for 5 cuts of its faces together."]}}